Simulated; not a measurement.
{"formula": "La4Co2Sn5", "space_group": "C2/m", "property": "orbital make-up of the electronic states", "method": {"name": "r²SCAN, with Löwdin's projections of the states", "program": "our DFT code", "known_error": "In our tests on 61 crystals, our DFT code and VASP agreed within 0.05 eV on a centre and 1 point on a share nine times in ten, but another choice of orbitals often changes a share by 10 to 60% of itself, and typically moves a centre by 0.1 eV, or by 0.3 for an early metal's d and 0.7 for a metal's p."}, "notes": ["Our DFT code projects the states on free atoms' orbitals, made orthogonal by Löwdin's method, and our own script averages over energy, so counts and shares are approximate.", "A shell's centre is the mean energy of the middle 80% of its filled states, over all its element's atoms, and its marks are the means around their 10% and 90% points. Its count includes its share of the bonds, so a formally empty shell has one too.", "Energies are from the Fermi level, and states are counted down to −12 eV, or −17 for La 5d, Sn 5s and Sn 5p. A shell may have gaps between its marks, so its centre is a mean and needn't be a level. Weight in a distant band can pull a mark far out, and the centre too.", "Densities of states are of both spins, and are converged to about 5%, except beside narrow peaks and in dips. Those at the Fermi level are averaged over about 0.1 eV, so beside a steep edge they take in its tail.", "The rest of the states lies in shells that aren't named, such as most elements' outer s, or in no orbital, as between the atoms. Most metals' empty p shells aren't projected on, so their neighbours' counts and shares take in part of that weight.", "The d shell of La is wide enough to take in part of the neighbours' states, so its weight in the filled states and at the Fermi level can be too high.", "The f shell of La is empty in the free atom, so its count is mixed in from other states, and its weight in the filled states and at the Fermi level depends much on the projection.", "These states are calculated without spin–orbit coupling, which would split Sn 5p.", "The remaining notes are on the crystal's structure and ground state.", "r²SCAN puts the magnetic metals Cr, Fe and Co too low in energy beside many of their compounds, so one that has been made can seem unstable, most of all where that element is among its competing phases.", "r²SCAN can give a metal moments that are too large, or that the real one lacks, and can choose the wrong order."], "values": {"filled_shells": {"La 5d": {"electrons_per_atom": 2.2, "centre_eV": -2.14, "lower_mark_eV": -6.6, "upper_mark_eV": -0.5}, "La 4f": {"electrons_per_atom": 0.2, "centre_eV": -1.51, "lower_mark_eV": -4.3, "upper_mark_eV": -0.3}, "Co 3d": {"electrons_per_atom": 7.8, "centre_eV": -2.27, "lower_mark_eV": -3.6, "upper_mark_eV": -0.9}, "Sn 5s": {"electrons_per_atom": 1.4, "centre_eV": -7.46, "lower_mark_eV": -8.9, "upper_mark_eV": -4.3}, "Sn 5p": {"electrons_per_atom": 2.8, "centre_eV": -2.33, "lower_mark_eV": -5.0, "upper_mark_eV": -0.9}}, "states_at_the_fermi_level_per_eV_per_atom": 0.34, "mean_states_per_eV_per_atom_in_ranges_from_the_fermi_level": {"−1.5 to 0 eV": 0.79, "−0.3 to 0 eV": 0.35, "0 to 0.3 eV": 0.45, "0 to 1.5 eV": 0.75}, "shares_at_the_fermi_level_percent": {"La 5d": 43, "Co 3d": 25, "Sn 5p": 18, "La 4f": 6, "Sn 5s": 2, "the rest": 6}, "states_at_the_fermi_level_per_eV_per_atom_of_its_element": {"La 5d": 0.4, "La 4f": 0.051, "Co 3d": 0.47, "Sn 5s": 0.013, "Sn 5p": 0.14}}, "structure": {"cell": {"a": 14.589, "b": 4.675, "c": 11.191, "beta": 129.34}, "sites": [["La", "4i", 0.0647, 0, 0.725], ["La", "4i", 0.3338, 0, 0.7193], ["Co", "4i", 0.2272, 0, 0.1432], ["Sn", "2a", 0, 0, 0], ["Sn", "4i", 0.3484, 0, 0.0237], ["Sn", "4i", 0.3752, 0, 0.4464]], "relaxed_in": "r²SCAN", "starting_structure": "a calculated one from the Materials Project"}, "ground_state": {"method": "r²SCAN", "program": "our DFT code", "energy_above_hull_meV_per_atom": 52, "magnetic_order": "antiferromagnetic"}, "notes_on_the_results": {"notes": ["Within 1.5 eV of the Fermi level the density of states, per eV and atom and averaged over about 0.1 eV, is highest (1.30) at the upper end of that range. Within 1.5 eV of the Fermi level it is lowest (0.31) at −0.05 eV."]}, "run_times": {"this_property": ["Our DFT code, r²SCAN single point with density of states (22 atoms, 192 k-points, 900-point k-mesh for the density of states, spin-polarised): 5.8 min on 16 vCPUs (AMD EPYC)."]}}